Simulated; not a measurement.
{"material": "amorphous SiO₂/largely crystalline HfO₂ with an oxide layer of 75% Li and 25% Ba", "family": "dipole layers between amorphous silica and largely crystalline hafnia", "design": {"dopant": "Li", "codopant": "Ba", "share": 25}, "added_cations_1e14_per_cm2": {"Ba": 1.81, "Li": 5.44}, "method": "Learned potentials made this structure. NEP89 quenched the two films, and PET-MAD relaxed them, and then, with every mass set to 25 u, melted the middle of the stack at 5000 K, held it at 3200 K for 4.5 ps, cooled it to 1400 K in 9 ps and then to 100 K, and relaxed it. r²SCAN at 500 eV (PAW, Γ point, dipole correction) then relaxed it for up to 12 steps, towards 0.12 eV/Å. Atoms tagged 0 stayed where the potentials put them, and those tagged 2 moved as one body. The undoped stacks' and crystalline oxides' values were calculated beforehand in the DFT code, with the same PAW files. A threshold shift is the vacuum step of a blank, which is the same stack with a layer of HfO₂, less this stack's.", "check_against_measurements": "This method missed its check: for six elements, differences between mean shifts were 0.32 V off, where 0.25 was allowed and predicting no change gives 0.44. That supports a large change's direction, and not its size. The other quantities are unchecked. No measured shift was compared for Ba. No measured shift was compared for Li.", "limits": "There is no silicon channel, gate metal or fixed charge, and the layer was put at the interface by hand. The potentials have no explicit long-range electrostatics. PET-MAD's energies favour large dipoles more than r²SCAN's do, so it probably exaggerates differences between layers. The slab's free faces can set its gap. The melt's height is fixed by an assumed volume for each oxide, which the added thickness mostly repeats.", "note": "This is one small glass. Its step scatters from glass to glass by 0.6 to 1.2 V, depending on the layer, so only the mean of many is a prediction. A state's shares are as the DFT code divides it among the atoms, and another division would give other shares.", "zero_of_the_shifts": "The blank only adds HfO₂ to HfO₂, which should shift nothing, yet its vacuum step lies 0.26 ± 0.05 V from that of the stack with no layer, for an unknown cause. So the zero of these shifts is unsure by about that much, and those from the blank were mostly more negative than the measured ones.", "threshold_shift_of_all_cells_V": {"mean": -1.077, "standard_error": 0.077, "cells": 126, "mean_from_the_stack_with_no_layer": -0.805}, "r2SCAN": {"vacuum_step_hafnia_less_silica_eV": -2.05, "slab_gap_eV": 2.865, "highest_filled_state_shares": {"Si": 0.02, "O": 0.93, "Hf": 0.01, "Li": 0.03, "Ba": 0.02}, "lowest_empty_state_shares": {"Si": 0.0, "O": 0.43, "Hf": 0.57, "Li": 0.0, "Ba": 0.0}, "threshold_shift_V": 0.89, "largest_force_left_eV_per_angstrom": 0.09, "dopants": {"Ba": {"effective_coordination_number": 6.27, "oxygen_bond_angstrom": 2.818, "share_of_its_oxygens_on_Si": 0.36, "share_of_its_oxygens_on_Hf": 0.79}, "Li": {"effective_coordination_number": 3.38, "oxygen_bond_angstrom": 1.985, "share_of_its_oxygens_on_Si": 0.65, "share_of_its_oxygens_on_Hf": 0.55}}, "Si_O_Si_bridges": 46, "oxygens_on_one_Si": 7, "O_O_bonds": 0}, "structure_from_the_learned_potentials": {"cell_angstrom": [10.5, 10.5, 28.0], "elements": "Si Si O O Si O Si O Si Si O O O O O O Si O O Si O O Si O O O O O Si O O O O Si O O Si Si O O Si O Si Si O O Si Si O O O O O O Si O O O O O O O Si O O Si O Si Si O O Si O O O O O O Hf O Hf O O O Hf O O O O O O O Hf O O Hf O O O Hf O Hf Hf Hf Hf O Hf O Hf Hf O Hf O O O O O Hf O O Hf Hf O O Hf Hf O O O O O O O O O Hf Hf O O O Hf O Hf Hf Li Li O O Li O Li O Li Li Ba Ba O", "tags": "0101000011100001110111100100111111100110000111000101011000111001111011102221111221112111112212221111212212212112212121122121211112111222112111121111111111111", "positions_angstrom": [[4.026, 0.804, 5.982], [7.818, 4.014, 11.596], [7.85, 9.579, 5.136], [6.724, 7.318, 9.708], [6.425, 9.243, 5.893], [7.815, 1.216, 8.349], [9.622, 6.257, 5.811], [5.628, 2.714, 8.629], [3.298, 0.092, 12.774], [2.613, 2.381, 10.699], [0.714, 5.529, 12.194], [0.784, 2.546, 5.291], [5.471, 4.987, 5.342], [0.204, 5.222, 5.11], [9.85, 6.064, 7.429], [4.352, 7.045, 8.515], [6.724, 1.876, 9.445], [2.024, 9.778, 9.224], [6.724, 6.075, 7.403], [5.877, 6.34, 8.767], [10.457, 4.658, 9.709], [3.134, 4.87, 9.641], [0.238, 4.338, 11.294], [9.876, 7.841, 5.464], [8.093, 5.905, 5.301], [3.052, 0.432, 14.346], [2.8, 4.302, 5.23], [1.184, 4.244, 7.303], [7.317, 7.129, 11.254], [6.136, 0.538, 10.204], [1.566, 6.5, 8.466], [4.086, 2.918, 10.464], [7.012, 3.97, 13.027], [4.503, 3.916, 9.114], [5.62, 5.012, 9.616], [3.598, 0.368, 7.515], [8.024, 10.09, 8.259], [2.97, 6.41, 9.263], [6.889, 6.72, 12.802], [4.524, 2.376, 5.825], [1.084, 0.961, 5.594], [5.212, 10.276, 5.509], [9.383, 9.387, 5.705], [9.552, 9.172, 10.897], [9.414, 3.581, 11.971], [2.663, 1.2, 11.806], [1.238, 4.073, 5.691], [2.177, 0.593, 8.304], [4.113, 4.438, 7.482], [6.46, 8.743, 11.613], [6.049, 7.687, 5.495], [2.744, 7.343, 10.571], [2.629, 0.649, 5.113], [8.607, 9.639, 9.686], [5.457, 9.891, 11.133], [6.734, 9.429, 7.495], [9.28, 9.691, 7.31], [1.032, 0.646, 7.181], [7.413, 2.818, 10.569], [1.33, 3.128, 11.363], [0.578, 8.637, 10.758], [10.432, 10.447, 5.012], [4.257, 4.004, 5.925], [4.098, 9.442, 10.364], [7.898, 5.492, 10.975], [2.311, 8.92, 10.636], [2.09, 1.887, 9.236], [0.467, 5.274, 8.323], [1.654, 0.498, 15.181], [8.828, 7.797, 11.4], [2.437, 9.275, 12.314], [6.55, 6.152, 5.808], [5.521, 9.876, 22.176], [7.987, 8.457, 20.833], [2.972, 10.0, 22.289], [0.487, 1.019, 14.178], [3.09, 5.025, 17.405], [0.218, 1.343, 20.2], [3.084, 3.421, 16.203], [10.495, 10.028, 22.332], [9.823, 1.453, 21.979], [6.734, 4.21, 17.368], [0.285, 8.345, 20.332], [6.621, 8.664, 16.789], [9.59, 4.791, 21.846], [9.632, 10.297, 12.08], [7.711, 6.346, 18.918], [5.495, 6.625, 17.484], [7.28, 2.727, 19.434], [0.196, 4.814, 20.107], [3.083, 6.657, 22.217], [8.011, 4.605, 20.662], [6.126, 1.64, 18.16], [0.587, 3.116, 22.126], [8.456, 6.483, 22.307], [6.743, 10.061, 20.606], [7.15, 1.436, 16.476], [4.892, 10.45, 12.597], [5.388, 5.146, 20.111], [1.027, 8.525, 17.506], [5.551, 1.401, 20.37], [4.833, 8.592, 17.868], [4.226, 8.34, 21.727], [1.916, 3.112, 20.6], [8.07, 10.138, 16.728], [2.739, 8.366, 20.313], [1.628, 10.063, 20.683], [8.236, 9.751, 14.765], [4.278, 1.153, 21.98], [0.436, 1.496, 18.087], [10.244, 7.728, 13.778], [9.648, 8.132, 21.884], [0.396, 6.543, 22.188], [5.397, 8.392, 19.922], [2.817, 4.905, 20.372], [9.823, 0.621, 16.796], [5.804, 1.844, 22.988], [4.964, 4.882, 18.139], [1.75, 3.045, 18.541], [8.674, 3.063, 22.688], [6.952, 6.432, 20.789], [0.774, 4.827, 17.754], [8.062, 0.973, 21.258], [4.439, 2.805, 17.693], [4.346, 5.04, 21.881], [7.78, 6.942, 16.991], [9.77, 3.134, 17.931], [4.75, 0.073, 17.99], [2.994, 8.313, 17.198], [3.502, 3.117, 22.05], [1.391, 10.17, 18.591], [9.406, 5.46, 17.186], [1.212, 4.192, 15.889], [5.575, 6.869, 22.164], [2.756, 1.248, 20.458], [1.71, 6.567, 20.619], [8.257, 4.285, 18.631], [7.33, 10.468, 18.698], [6.034, 4.396, 22.668], [1.116, 9.48, 15.568], [9.962, 9.606, 13.974], [4.349, 4.163, 14.93], [5.898, 5.439, 14.1], [6.864, 2.91, 21.748], [0.138, 1.572, 12.243], [3.329, 1.165, 18.297], [1.187, 6.706, 18.441], [9.358, 8.329, 17.11], [5.759, 8.224, 13.321], [7.456, 5.983, 15.262], [10.49, 7.126, 11.929], [4.621, 6.863, 14.011], [4.442, 9.139, 8.537], [8.519, 6.911, 13.805], [8.766, 3.216, 15.182], [2.187, 6.563, 13.984], [1.991, 1.462, 16.471]]}, "structure_after_r2SCAN": {"cell_angstrom": [10.5, 10.5, 28.0], "elements": "Si Si O O Si O Si O Si Si O O O O O O Si O O Si O O Si O O O O O Si O O O O Si O O Si Si O O Si O Si Si O O Si Si O O O O O O Si O O O O O O O Si O O Si O Si Si O O Si O O O O O O Hf O Hf O O O Hf O O O O O O O Hf O O Hf O O O Hf O Hf Hf Hf Hf O Hf O Hf Hf O Hf O O O O O Hf O O Hf Hf O O Hf Hf O O O O O O O O O Hf Hf O O O Hf O Hf Hf Li Li O O Li O Li O Li Li Ba Ba O", "tags": "0101000011100001110111100100111111100110000111000101011000111001111011102221111221112111112212221111212212212112212121122121211112111222112111121111111111111", "positions_angstrom": [[4.026, 0.804, 5.982], [7.842, 4.093, 11.56], [7.85, 9.579, 5.136], [6.725, 7.363, 9.654], [6.425, 9.243, 5.893], [7.815, 1.216, 8.349], [9.622, 6.257, 5.811], [5.628, 2.714, 8.629], [3.319, 0.127, 12.748], [2.634, 2.411, 10.675], [0.757, 5.574, 12.174], [0.784, 2.546, 5.291], [5.471, 4.987, 5.342], [0.204, 5.222, 5.11], [9.85, 6.064, 7.429], [4.347, 7.056, 8.5], [6.751, 1.916, 9.436], [2.022, 9.788, 9.23], [6.724, 6.075, 7.403], [5.87, 6.359, 8.748], [10.46, 4.663, 9.709], [3.157, 4.895, 9.648], [0.268, 4.374, 11.288], [9.876, 7.841, 5.464], [8.093, 5.905, 5.301], [3.062, 0.519, 14.304], [2.8, 4.302, 5.23], [1.184, 4.244, 7.303], [7.32, 7.198, 11.183], [6.15, 0.616, 10.236], [1.561, 6.503, 8.485], [4.107, 2.958, 10.476], [7.042, 4.08, 12.995], [4.519, 3.933, 9.106], [5.641, 5.032, 9.605], [3.598, 0.368, 7.515], [8.024, 10.09, 8.259], [2.972, 6.426, 9.265], [6.789, 6.77, 12.68], [4.524, 2.376, 5.825], [1.084, 0.961, 5.594], [5.212, 10.276, 5.509], [9.383, 9.387, 5.705], [9.581, 9.2, 10.879], [9.433, 3.648, 11.976], [2.69, 1.219, 11.767], [1.238, 4.073, 5.691], [2.177, 0.593, 8.304], [4.113, 4.438, 7.482], [6.505, 8.816, 11.546], [6.049, 7.687, 5.495], [2.777, 7.366, 10.575], [2.629, 0.649, 5.113], [8.614, 9.637, 9.68], [5.473, 9.945, 11.111], [6.734, 9.429, 7.495], [9.28, 9.691, 7.31], [1.032, 0.646, 7.181], [7.458, 2.89, 10.531], [1.343, 3.148, 11.342], [0.598, 8.633, 10.756], [10.432, 10.447, 5.012], [4.257, 4.004, 5.925], [4.112, 9.482, 10.353], [7.951, 5.568, 10.931], [2.332, 8.938, 10.634], [2.118, 1.904, 9.218], [0.467, 5.274, 8.323], [1.647, 0.71, 15.074], [8.83, 7.852, 11.436], [2.454, 9.302, 12.314], [6.55, 6.152, 5.808], [5.49, 10.211, 22.016], [7.956, 8.792, 20.673], [2.94, 10.335, 22.129], [0.507, 1.205, 14.036], [3.02, 5.338, 17.21], [0.184, 1.682, 20.052], [3.017, 3.675, 16.077], [10.463, 10.363, 22.172], [9.792, 1.788, 21.819], [6.64, 4.54, 17.215], [0.246, 8.67, 20.16], [6.596, 8.98, 16.627], [9.559, 5.126, 21.686], [9.695, 10.378, 12.004], [7.646, 6.682, 18.753], [5.418, 6.954, 17.352], [7.253, 3.051, 19.27], [0.191, 5.14, 19.975], [3.052, 6.992, 22.056], [7.98, 4.94, 20.502], [6.08, 1.981, 17.991], [0.556, 3.451, 21.965], [8.425, 6.818, 22.147], [6.712, 10.396, 20.446], [7.1, 1.752, 16.316], [4.913, 10.456, 12.597], [5.349, 5.471, 19.955], [0.998, 8.822, 17.426], [5.52, 1.736, 20.21], [4.815, 8.929, 17.705], [4.195, 8.674, 21.567], [1.885, 3.447, 20.44], [8.022, 10.47, 16.576], [2.708, 8.702, 20.153], [1.596, 10.398, 20.522], [8.233, 10.037, 14.63], [4.247, 1.488, 21.82], [0.386, 1.824, 17.932], [10.23, 7.867, 13.781], [9.617, 8.467, 21.724], [0.365, 6.878, 22.028], [5.353, 8.734, 19.766], [2.785, 5.24, 20.212], [9.761, 1.009, 16.622], [5.773, 2.178, 22.827], [4.876, 5.223, 17.984], [1.724, 3.353, 18.377], [8.642, 3.398, 22.528], [6.921, 6.766, 20.629], [0.723, 5.129, 17.6], [8.031, 1.308, 21.098], [4.38, 3.131, 17.566], [4.314, 5.375, 21.721], [7.783, 7.278, 16.83], [9.738, 3.479, 17.828], [4.716, 0.41, 17.84], [2.962, 8.651, 17.09], [3.471, 3.452, 21.89], [1.345, 10.511, 18.45], [9.38, 5.81, 17.068], [1.133, 4.441, 15.748], [5.544, 7.204, 22.003], [2.725, 1.584, 20.298], [1.678, 6.902, 20.458], [8.18, 4.619, 18.45], [7.285, 10.797, 18.544], [6.003, 4.731, 22.507], [1.057, 9.729, 15.504], [9.975, 9.756, 13.916], [4.278, 4.354, 14.793], [5.89, 5.608, 14.06], [6.832, 3.245, 21.588], [0.192, 1.635, 12.139], [3.269, 1.462, 18.156], [1.167, 7.002, 18.312], [9.331, 8.687, 16.993], [5.751, 8.354, 13.258], [7.456, 6.269, 15.149], [10.506, 7.161, 11.906], [4.648, 7.064, 14.08], [4.433, 9.133, 8.509], [8.494, 7.045, 13.633], [8.886, 3.34, 14.942], [2.221, 6.715, 13.952], [1.955, 1.727, 16.327]]}, "run_times": ["melt and quench of 2 cells with the learned potential PET-MAD, 64 runs (157 atoms): 1,957 to 4,808 s each on 4 vCPUs (AMD EPYC, Intel Xeon).", "r²SCAN relaxation, 126 runs (157 atoms): 85 to 944 s each on 16 vCPUs (AMD EPYC, Intel Xeon).", "HSE06 single point, 4 runs (157 atoms): 383 to 562 s each on 16 vCPUs (AMD EPYC)."]}